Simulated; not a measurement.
{"formula": "EuMgH4", "space_group": "Cmc2_1", "property": "phonon spectrum", "method": {"name": "harmonic phonons by finite displacements in r²SCAN", "program": "The DFT code for the forces and phonopy 4.13 for the interpolation, with our own scripts for the force constants and sums", "known_error": "In our tests of r²SCAN on magnetic insulators, mostly with a U, the highest optical frequency at Γ, without any longitudinal shift, was typically 1% from the measured one and at worst 35% (17 crystals), and the entropy, which lacks the spins' part, up to 22% too low (4)."}, "notes": ["The force constants are from frozen waves at 6 distinct wavevectors, on a superlattice that is at least 7 Å across.", "The LO–TO splitting is from Born charges and ε∞ found by perturbation theory with PBEsol+U, on the crystal as relaxed in PBEsol+U, with a U of 8.8 eV on Eu, so the longitudinal modes and the highest frequency are less sure than the rest.", "The optical frequencies at Γ are without the shift of the longitudinal modes.", "On a superlattice under 10 Å across the displacements may be off by 5% or more, since it has few of the long waves on which they rest.", "The sums over the modes are given whether or not the crystal survives to each temperature, and leave out anharmonicity, thermal expansion and the spins' part.", "An instability between the calculated wavevectors could be missed, as could a weak one to a uniform strain.", "The Debye temperature is that of a Debye spectrum with the same mean frequency, and can lie far from the usual one, which rests on the sound waves.", "The dispersion's lines are in the reciprocal axes of the conventional cell, and run from Γ up to the wave that doubles the primitive cell. A point with * is interpolated, which is least sure for the lowest branches, and can make a real mode imaginary. At ζ = 0 the longitudinal modes have their shift for that direction. On a superlattice under 10 Å across, a low mode with * can be off by half or more, as one was in our test of HfVGe.", "Wavevectors q are in the reciprocal axes of the conventional cell. After ≡ comes the shortest equivalent one.", "The remaining notes are on the crystal's structure and ground state.", "r²SCAN can make the volume of a compound of divalent Eu 5% too small.", "r²SCAN puts europium's filled 4f states too high, so the real gap may be much wider than r²SCAN's.", "r²SCAN can choose the wrong magnetic order, or give one to a crystal that really has none."], "caution": "The crystal's structure or ground state is in some doubt; see the notes after the results.", "values": {"has_imaginary_modes": false, "highest_frequency_cm-1": 1463, "optical_frequencies_at_gamma_cm-1": [71, 76, 85, 178, 181, 190, 198, 235, 248, 497, 540, 594, 663, 699, 702, 728, 761, 767, 799, 813, 865, 879, 893, 925, 974, 1092, 1126, 1218, 1222, 1303, 1323, 1385, 1420], "highest_longitudinal_frequency_at_gamma_cm-1": 1430, "frequencies_at_zone_boundary_cm-1": {"q = (1/2, 1/2, 1/2)": [25, 25, 88, 88, 112, 112, 224, 224, 265, 265, 276, 276, 403, 403, 576, 576, 654, 654, 819, 819, 829, 829, 860, 860, 938, 938, 971, 971, 1101, 1101, 1168, 1168, 1293, 1293, 1445, 1445], "q = (1/2, 1/2, 0)": [41, 64, 99, 100, 114, 125, 215, 220, 261, 262, 270, 278, 362, 484, 560, 572, 648, 679, 754, 790, 798, 880, 902, 911, 917, 919, 956, 965, 1087, 1110, 1179, 1186, 1250, 1358, 1400, 1463], "q = (1, 0, 0) ≡ (0, 1, 0)": [54, 55, 61, 65, 73, 80, 180, 185, 186, 194, 232, 259, 490, 536, 673, 680, 700, 709, 721, 751, 794, 804, 812, 867, 894, 896, 951, 973, 1118, 1138, 1216, 1230, 1302, 1323, 1386, 1428], "q = (0, 0, 1/2)": [55, 55, 77, 77, 87, 87, 172, 172, 188, 188, 238, 238, 506, 506, 630, 630, 708, 708, 786, 786, 795, 795, 876, 876, 882, 882, 989, 989, 1113, 1113, 1218, 1218, 1314, 1314, 1405, 1405], "q = (1, 0, 1/2) ≡ (0, 1, 1/2)": [58, 58, 78, 78, 92, 92, 178, 178, 188, 188, 241, 241, 504, 504, 629, 629, 706, 706, 762, 762, 787, 787, 882, 882, 906, 906, 981, 981, 1132, 1132, 1205, 1205, 1314, 1314, 1407, 1407]}, "dispersion_cm-1": {"(ζ, 0, 0)": {"ζ = 0": [0, 0, 0, 71, 76, 85, 178, 182, 190, 198, 235, 248, 497, 540, 594, 663, 702, 728, 755, 767, 799, 813, 865, 879, 891, 925, 974, 982, 1091, 1126, 1218, 1222, 1303, 1357, 1385, 1420], "ζ = 1/2*": [43, 63, 98, 100, 114, 124, 217, 219, 258, 265, 267, 279, 366, 481, 551, 589, 630, 691, 760, 780, 802, 880, 899, 902, 922, 929, 954, 961, 1091, 1108, 1179, 1186, 1250, 1358, 1400, 1463], "ζ = 1": [54, 55, 61, 65, 73, 80, 180, 185, 186, 194, 232, 259, 490, 536, 673, 680, 700, 709, 721, 751, 794, 804, 812, 867, 894, 896, 951, 973, 1118, 1138, 1216, 1230, 1302, 1323, 1386, 1428]}, "(0, ζ, 0)": {"ζ = 0": [0, 0, 0, 71, 83, 85, 181, 190, 192, 198, 235, 254, 520, 540, 663, 699, 702, 703, 728, 761, 797, 799, 813, 865, 893, 917, 925, 979, 1091, 1179, 1222, 1232, 1303, 1323, 1385, 1430], "ζ = 1/2*": [31, 36, 46, 74, 78, 80, 183, 185, 188, 197, 233, 257, 505, 538, 668, 690, 702, 703, 726, 756, 795, 802, 813, 866, 895, 902, 941, 976, 1099, 1164, 1218, 1231, 1302, 1323, 1385, 1429], "ζ = 1": [54, 55, 61, 65, 73, 80, 180, 185, 186, 194, 232, 259, 490, 536, 673, 680, 700, 709, 721, 751, 794, 804, 812, 867, 894, 896, 951, 973, 1118, 1138, 1216, 1230, 1302, 1323, 1386, 1428]}, "(0, 0, ζ)": {"ζ = 0": [0, 0, 0, 74, 76, 85, 178, 181, 190, 198, 235, 248, 497, 560, 594, 687, 699, 728, 761, 767, 799, 812, 813, 865, 879, 893, 974, 1028, 1092, 1126, 1218, 1249, 1303, 1323, 1393, 1420], "ζ = 1/4*": [34, 48, 51, 71, 83, 85, 175, 183, 183, 195, 235, 245, 495, 538, 603, 665, 702, 719, 767, 777, 805, 807, 834, 870, 889, 890, 971, 1017, 1097, 1124, 1214, 1238, 1306, 1320, 1396, 1415], "ζ = 1/2": [55, 55, 77, 77, 87, 87, 172, 172, 188, 188, 238, 238, 506, 506, 630, 630, 708, 708, 786, 786, 795, 795, 876, 876, 882, 882, 989, 989, 1113, 1113, 1218, 1218, 1314, 1314, 1405, 1405]}}, "density_of_states": {"bin_width_cm-1": 100, "percent_of_modes": [14, 7, 13, 1, 4, 4, 7, 7, 13, 10, 1, 8, 4, 4, 5]}, "mean_frequency_cm-1": 670, "mean_frequency_by_element_cm-1": {"Eu": 86, "Mg": 255, "H": 920}, "debye_temperature_of_the_mean_frequency_K": 1285, "widest_gap_cm-1": 82, "branch_groups": [{"branches": 6, "range_cm-1": [0, 125], "kinetic_energy_percent": {"Eu": 95}}, {"branches": 6, "range_cm-1": [172, 280], "kinetic_energy_percent": {"Mg": 89}}, {"branches": 16, "range_cm-1": [362, 1028], "kinetic_energy_percent": {"H": 98}}, {"branches": 6, "range_cm-1": [1087, 1359], "kinetic_energy_percent": {"H": 99}}, {"branches": 2, "range_cm-1": [1385, 1463], "kinetic_energy_percent": {"H": 99}}], "zero_point_energy_meV_per_atom": 124.6, "vibrational_free_energy_meV_per_atom": {"50 K": 124, "100 K": 122, "200 K": 114, "298 K": 102, "600 K": 39, "1000 K": -91}, "vibrational_entropy_J_per_K_mol_atoms": {"50 K": 2.0, "100 K": 5.0, "200 K": 10.1, "298 K": 14.3, "600 K": 25.6, "1000 K": 36.3}, "isochoric_heat_capacity_J_per_K_mol_atoms": {"50 K": 3.1, "100 K": 5.7, "200 K": 9.2, "298 K": 12.5, "600 K": 19.3, "1000 K": 22.5}, "isochoric_specific_heat_at_298_K_J_per_g_K": 0.417, "mean_on_site_force_constant_N_per_m": {"Eu": 95, "Mg": 126, "H": 55}, "rms_displacement_along_one_axis_at_298_K_Å": {"Eu": 0.111, "Mg": 0.098, "H": 0.173}, "rms_displacement_along_one_axis_at_0_K_Å": {"Eu": 0.04, "Mg": 0.057, "H": 0.146}, "rms_displacement_by_axis_at_298_K_Å": {"Eu": {"a": 0.084, "b": 0.131, "c": 0.112}, "Mg": {"a": 0.099, "b": 0.098, "c": 0.098}, "H": {"a": 0.161, "b": 0.19, "c": 0.168}}}, "structure": {"cell": {"a": 3.863, "b": 13.105, "c": 5.542}, "sites": [["Eu", "4a", 0, 0.1516, 0], ["Mg", "4a", 0, 0.4163, 0.0505], ["H", "4a", 0, 0.068, 0.5965], ["H", "4a", 0, 0.2971, 0.2522], ["H", "4a", 0, 0.3322, 0.7725], ["H", "4a", 0, 0.4555, 0.4028]], "relaxed_in": "r²SCAN", "starting_structure": "a calculated one from the Materials Project"}, "ground_state": {"method": "r²SCAN", "program": "dft", "energy_above_hull_meV_per_atom": 0, "magnetic_order": "ferromagnetic"}, "notes_on_the_results": {"notes": ["The zone's boundary is listed only where a wave doubles the cell. The softest mode there has 95% of its kinetic energy on Eu. H moves furthest.", "The forces are those of its calculated ferromagnetic order at 0 K.", "The remaining notes are on the crystal's structure and ground state.", "Learned potentials relaxed some other structures of this formula and put them higher, and DFT didn't calculate them, so one may still be lower."]}, "run_times": {"this_property": ["r²SCAN single point, 97 runs (spin-polarised): from 16 s (12 atoms, 384 k-points) to 67 s (24 atoms, 192 k-points) on 16 vCPUs (AMD EPYC), summing to 67 min.", "PBEsol+U single point, 2 runs (12 atoms, spin-polarised): 11 s (72 k-points) and 27 s (320 k-points) on 4 vCPUs (AMD EPYC).", "PBEsol+U relaxation (12 atoms, 72 k-points, spin-polarised, 6 steps): 23 s on 4 vCPUs (AMD EPYC).", "PBEsol+U single point with band energies (12 atoms, 320 k-points, bands at 84 k-points, spin-polarised): 13 s on 16 vCPUs (AMD EPYC).", "PBEsol+U single point with band energies (12 atoms, 320 k-points, bands at 18 k-points, spin-polarised): 16 s on 4 vCPUs (AMD EPYC).", "PBEsol+U DFPT permittivity and Born charges with their ground state (12 atoms, 135 k-points, further k-points of its own for the field's response, spin-polarised): 22 s on 16 vCPUs (AMD EPYC).", "phonopy, phonon spectrum and thermal properties from given force constants (12 atoms): 5 s on 4 vCPUs (AMD EPYC).", "phonopy, phonon density of states from given force constants (12 atoms): 3 s on 4 vCPUs (AMD EPYC).", "phonopy, phonon dispersion from given force constants (12 atoms): 2 s on 4 vCPUs (AMD EPYC).", "Together these used 18 vCPU-hours."]}}